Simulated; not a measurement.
{"formula": "Na2CaPaS4", "space_group": "P2/m", "property": "magnetic ordering temperature, exchange couplings and magnons", "method": {"name": "r²SCAN linear response, with a classical Monte Carlo", "program": "The DFT code and UppASD 6.0.2", "known_error": "Our tests had too few crystals with such spins to give its error."}, "notes": ["The spins are turned slightly, with all the electrons free to relax, and the energy is mapped on E = −Σ J e·e over pairs of unit vectors, so a positive J favours parallel spins.", "The response is on a k-mesh of 72 points, with 172 empty bands and a smearing of 0.05 eV.", "The Curie–Weiss temperature is much rougher than an ordering temperature, and can have the wrong sign where couplings compete.", "With the same couplings, quantum spins S would have mean-field and Curie–Weiss temperatures (S + 1)/S times as large as these classical ones.", "The remaining notes are on the crystal's structure and ground state.", "Few compounds of Pa have been made, so a missing competing phase is likelier than usual.", "A partly filled 5f shell has several states in r²SCAN, and a calculation can end in one that is up to 0.1 eV per atom above the lowest, with another gap and another ranking of the magnetic orders.", "r²SCAN puts the filled 5f levels of protactinium too high and the empty ones too low, so the real gap may be much wider than r²SCAN's.", "With spin–orbit coupling a gap in r²SCAN is usually too narrow, so it needn't be nearer the real one than the gap without.", "r²SCAN can choose the wrong magnetic order, or give one to a crystal that really has none."], "caution": "Some of these results are doubtful; see the notes after them.", "values": {"neel_temperature_K": null}, "structure": {"cell": {"a": 6.994, "b": 4.085, "c": 6.992, "beta": 109.18}, "sites": [["Na", "1a", 0, 0, 0], ["Na", "1e", 0.5, 0.5, 0], ["Ca", "1f", 0, 0.5, 0.5], ["Pa", "1g", 0.5, 0, 0.5], ["S", "2m", 0.2546, 0, 0.7292], ["S", "2n", 0.265, 0.5, 0.2684]], "relaxed_in": "r²SCAN", "starting_structure": "a calculated one from the Alexandria database"}, "ground_state": {"method": "r²SCAN", "program": "dft", "energy_above_hull_meV_per_atom": 13, "magnetic_order": "antiferromagnetic"}, "notes_on_the_results": {"notes": ["Because of the f moments of Pa, none of the figures below is given as a value.", "In this calculation it is an insulator. Its spins are Pa 1.00 μB, with what they induce around them. Spin–orbit coupling is left out, and the functional describes the f moments of Pa badly, so what follows may be far from the truth.", "The chief couplings in meV, each with the first atom's number of such neighbours and how their spins lie: Pa–Pa −0.10 (2 at 4.09 Å, opposed), +0.37 (2 at 6.99 Å, parallel), +0.12 (2 at 6.99 Å, parallel), −0.04 to 0.00 (10 at 8.10 Å, 80% opposed), −0.04 (2 at 8.17 Å, parallel).", "All of one atom's couplings add up to: Pa +1.31 meV. In such a sum each counts as positive where it favours this order. The model fades them out between 7 and 14 Å, and each sum is of the faded ones, though the chief couplings are given whole. In the model, parallel spins lie 0.41 meV per spin above this order, with the structure held.", "In the model this order is stable against every small turn, so no spiral, canting or other order lies lower.", "In a classical Monte Carlo (UppASD) it orders at 3.4 K, against 5.1 K in mean field. The Curie–Weiss temperature is +1.9 K for these classical spins.", "Magnons, by UppASD's linear spin-wave theory without anisotropy: their band is 4.7 meV wide, and long waves travel at 1.3 km/s in the fastest direction and 0.31 in the slowest.", "In our tests this response put near neighbours' couplings up to about 4 meV too far in favour of the order that it started from. With couplings as weak as these, that can decide whether the order is stable, and raise its temperature and its magnons' energies and speeds.", "The remaining notes are on the crystal's structure and ground state.", "The ground state's moments on protactinium are the spins alone, without the orbital moments that spin–orbit coupling brings. The real moments on protactinium, and their order, may be quite different, or they may vanish."]}, "run_times": {"this_property": ["r²SCAN single point (16 atoms, 40 k-points, spin-polarised, light settings): 18 s on 4 vCPUs (AMD EPYC).", "r²SCAN single point with exchange couplings (16 atoms, 72 k-points, spin-polarised): 2.8 min on 16 vCPUs (AMD EPYC).", "UppASD, classical Heisenberg Monte Carlo temperature scan with the model's ground state and spin waves (2 spins and 50 couplings per cell, supercells of some thousands of spins): 20 s on 16 vCPUs (AMD EPYC).", "Together these used 51 vCPU-minutes."]}}